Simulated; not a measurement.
{"material": "AlN with Yb on 16.7% of the cation sites, stress-free", "series": ["AlN with 8 X on cation sites, in a cell of 48 formula units, stress-free: the element X changes", "AlN with n Yb on cation sites, in a cell of 48 formula units, stress-free: the number n changes"], "method": "Plane-wave PAW DFT in our DFT code, with static nuclei, in a neutral periodic cell of 48 formula units, Al40Yb8N48. Structures were searched with the learned potential PET-MAD, which also proposed the steps, and relaxed on r²SCAN+rVV10's forces at the k-point (¼, ¼, ¼). Values in r²SCAN, PBEsol and LDA are each relaxed again in that functional, on its own lattice, and HSE06's are single points on the r²SCAN+rVV10 structures. Energies, gaps and charges are taken on four k-points that include Γ, after a search for lower electronic states, which also tries spin in the main method, and in the others if the gap is narrow. A gap is between the last filled and the first empty level there, a defect's included. The smooth cutoff is centred at 570 eV, or 510 eV in HSE06. The cell's size and c/a are free, and it keeps its hexagonal shape. The cations are in one fixed quasi-random arrangement. The 4f shell of Yb is held in the core. Coordinations are Hoppe's effective ones, with their weighted bond lengths. The dopants' and vacancies' sites aren't searched again in the reversed state, so it can differ in energy. Uniform reversal is a climbing elastic band on which the columns of atoms along c are held in step. The atoms are otherwise free. A barrier is its top over the starting state. That top wasn't tested for a second unstable direction, so a lower way may lie beside it. The polarisation is half the charge that a reversal moves along c, by Berry phases. Those phases, and the images' and the reversed state's energies, are at (¼, ¼, ¼). The steepest slope is the field along c at which the band's own path would run downhill throughout. Nothing is relaxed in a field, so it only estimates the intrinsic coercive field. Real films switch by nuclei and moving walls, at lower fields. The free path holds no atoms, and its barrier depends on the cell's size. It was searched with PET-MAD, on which its way between the saddles rests. The other methods have only the saddle that is highest in the main one.", "known_errors": ["The checks against measurements give mean differences, for r²SCAN+rVV10 unless another method is named. Our marks were set beforehand. A value's is in brackets, and changes between compositions or stresses have to be within 50% of their size, with 80% going the right way.", "The polarisation, against the remanent one of AlScN, AlBN, AlYN, AlGdN, GaScN and ZnMgO films: 7% off on 15 values (mark 10%); the changes are 37% off; 6 of 6 go the right way. This met our marks.", "The steepest slope of a uniform reversal's energy against its polarisation, in stress-free cells, against alloy films' coercive fields: 4.0 times as large on 9 values (mark 50%). This missed our marks. In clamped AlScN it's 6 times. Films switch by nuclei and moving walls.", "That slope's relative changes, against those of coercive fields: the changes are 39% off; 12 of 14 go the right way. This met our marks.", "Barriers have no measured values. Other dopants weren't checked, nor the effects of vacancies.", "VASP's r²SCAN+rVV10 differs by 1% on 6 barriers (of 228 meV per formula unit on average).", "In undoped crystals, on 24 barriers (of 409 meV per formula unit on average), the differences from the RPA are 3% for r²SCAN+rVV10, 4% for r²SCAN, 8% for PBEsol, 4% for LDA and 2% for HSE06.", "The free path is searched twice, the second time harder, and the lower sound one is kept. ", "Our DFT code warns that the Berry phases' mesh is coarse, but 2×2×4 k-points changed 7 polarisations by 0.2% at most.", "Another quasi-random arrangement of the dopants changed 12 uniform barriers by 4% on average, and 19 meV per formula unit at most."], "starting_state": {"r²SCAN+rVV10": {"a_A": 3.212, "c_A": 5.052, "c_over_a": 1.573, "mean_u": 0.3868, "least_and_most_buckling_of_a_column_A": [0.25, 0.67], "volume_per_cation_site_A3": 22.57, "by_element": {"Al": {"coordination": 4.0, "bond_A": 1.904, "bader_charge_e": 2.49}, "Yb": {"coordination": 4.0, "bond_A": 2.168, "bader_charge_e": 1.92}, "N": {"coordination": 3.7, "bond_A": 1.922, "bader_charge_e": -2.4}}}, "gap_eV": {"r²SCAN+rVV10": 4.11, "HSE06": 4.86}}, "uniform_reversal": {"by the layered hexagonal structure": {"motion": "Each buckled layer flattens, and buckles the other way.", "barrier_meV_per_formula_unit": {"r²SCAN+rVV10": 213.4, "r²SCAN": 223.2, "PBEsol": 172.7, "LDA": 170.1, "HSE06": 213.3}, "polarisation_uC_per_cm2": {"r²SCAN+rVV10": 121.1, "r²SCAN": 121.0, "PBEsol": 120.1, "LDA": 121.8}, "steepest_slope_as_a_field_there_and_back_MV_per_cm": {"r²SCAN+rVV10": [25.9, 25.6], "r²SCAN": [26.9, 26.7], "PBEsol": [21.5, 21.5], "LDA": [21.9, 21.8]}, "reversed_state's_energy_meV_per_formula_unit": {"r²SCAN+rVV10": 3.5, "r²SCAN": 3.4, "PBEsol": 3.0, "LDA": 3.2}, "r²SCAN+rVV10": {"anions'_mean_travel_against_the_cations_A": 1.142, "effective_charge_of_an_anion_over_that_travel_e": -2.99, "images": {"charge_switched_uC_per_cm2": [0.0, 7.6, 17.9, 32.2, 53.0, 82.4, 122.2, 159.9, 188.9, 209.7, 224.1, 234.6, 242.2], "energy_meV_per_formula_unit": [0.0, 12.4, 47.2, 98.3, 156.4, 200.3, 213.1, 201.2, 159.0, 102.1, 51.1, 16.0, 3.5], "largest_force_left_eV_per_A": 0.04}}, "top": {"r²SCAN+rVV10": {"a_A": 3.387, "c_A": 4.33, "c_over_a": 1.278, "mean_u": 0.5008, "least_and_most_buckling_of_a_column_A": [-0.01, 0.01], "volume_per_cation_site_A3": 21.5, "by_element": {"Al": {"coordination": 4.4, "bond_A": 1.96, "bader_charge_e": 2.51}, "Yb": {"coordination": 4.9, "bond_A": 2.182, "bader_charge_e": 1.91}, "N": {"coordination": 4.3, "bond_A": 1.982, "bader_charge_e": -2.41}}}, "gap_eV": {"r²SCAN+rVV10": 2.77, "HSE06": 3.52}}}}, "lowest_free_path_found": {"search": "PET-MAD relaxed 10 paths, towards 1 reversed state. The one that was kept, by its r²SCAN+rVV10 top, began as the route by the layered hexagonal structure, taken by single columns. It has 21 high summits in PET-MAD, of which r²SCAN+rVV10 refined 2.", "barrier_meV_per_formula_unit": {"r²SCAN+rVV10": 74.6, "r²SCAN": 71.8, "PBEsol": 71.9, "LDA": 74.9, "HSE06": 70.4}, "r²SCAN+rVV10": {"barrier_eV_per_cell": 3.58, "barrier_over_the_lowest_uniform_one": 0.35, "columns_at_the_top": {"under a fifth of the way": 13, "on their way": 1, "over four fifths of the way": 10}}, "top": {"r²SCAN+rVV10": {"a_A": 3.23, "c_A": 5.067, "c_over_a": 1.569, "mean_u": 0.4833, "least_and_most_buckling_of_a_column_A": [-0.67, 0.66], "volume_per_cation_site_A3": 22.9, "by_element": {"Al": {"coordination": 3.9, "bond_A": 1.899, "bader_charge_e": 2.49}, "Yb": {"coordination": 4.0, "bond_A": 2.177, "bader_charge_e": 1.93}, "N": {"coordination": 3.7, "bond_A": 1.917, "bader_charge_e": -2.4}}}, "gap_eV": {"r²SCAN+rVV10": 3.58, "HSE06": 4.28}}}, "changes": {"from": "AlN, stress-free", "the barrier to uniform reversal by the layered hexagonal structure, in meV per formula unit": {"r²SCAN+rVV10": -12.8, "r²SCAN": -11.6, "PBEsol": -21.8, "LDA": -24.0, "HSE06": -10.3, "methods_agree_on_the_sign": "yes"}, "the barrier on the lowest free path found, in meV per formula unit": {"r²SCAN+rVV10": -20.4, "r²SCAN": -19.6, "PBEsol": -20.6, "LDA": -21.1, "HSE06": -21.6, "methods_agree_on_the_sign": "yes"}, "the polarisation that reverses by the layered hexagonal structure, in μC/cm²": {"r²SCAN+rVV10": -13.9, "r²SCAN": -13.7, "PBEsol": -13.7, "LDA": -14.2, "methods_agree_on_the_sign": "yes"}}, "r²SCAN+rVV10_structure_at_the_top_by_the_layered_hexagonal_structure": {"cell_A": [[10.161, 0.0, 0.0], [0.0, 11.732, 0.0], [0.0, 0.0, 8.659]], "fractional_positions": {"Al": "0.0001 0.0021 0.9696; 0.1598 0.2463 0.9705; 0.9977 0.1626 0.2205; 0.1615 0.4092 0.2108; 0.9953 0.0019 0.4735; 0.1575 0.2484 0.4722; 0.9976 0.1653 0.7223; 0.1563 0.4077 0.7306; 0.0039 0.5035 0.9630; 0.1554 0.7581 0.9702; 0.0042 0.6716 0.2203; 0.1589 0.9232 0.2134; 0.9998 0.5024 0.4806; 0.1554 0.7573 0.4728; 0.9974 0.6684 0.7229; 0.1569 0.9225 0.7293; 0.3277 0.0009 0.9705; 0.5017 0.2443 0.9800; 0.3277 0.1709 0.2117; 0.5024 0.4046 0.2168; 0.5029 0.2438 0.4634; 0.3288 0.1668 0.7316; 0.3294 0.4884 0.9724; 0.5010 0.7547 0.9642; 0.4984 0.9254 0.2214; 0.5056 0.7569 0.4795; 0.5034 0.9215 0.7215; 0.8342 0.2508 0.9622; 0.6703 0.1636 0.2306; 0.6736 0.9978 0.4724; 0.8351 0.2474 0.4805; 0.6689 0.1629 0.7125; 0.8395 0.4192 0.7222; 0.6708 0.5011 0.9661; 0.8421 0.7504 0.9650; 0.8429 0.9174 0.2286; 0.6726 0.4995 0.4770; 0.8402 0.7519 0.4786; 0.6756 0.6723 0.7222; 0.8395 0.9160 0.7149", "Yb": "0.3285 0.0042 0.4725; 0.5086 0.4050 0.7264; 0.3271 0.6676 0.2178; 0.3275 0.4875 0.4676; 0.3278 0.6709 0.7240; 0.6725 0.9999 0.9720; 0.8414 0.4133 0.2216; 0.6701 0.6722 0.2216", "N": "0.9994 0.0043 0.2211; 0.1581 0.2461 0.2148; 0.9986 0.1638 0.4766; 0.1414 0.4043 0.4728; 0.9965 0.0040 0.7229; 0.1618 0.2447 0.7286; 0.9945 0.1655 0.9672; 0.1590 0.4106 0.9700; 0.0213 0.5136 0.2197; 0.1499 0.7654 0.2139; 0.0018 0.6652 0.4779; 0.1459 0.9139 0.4722; 0.0029 0.5026 0.7247; 0.1456 0.7639 0.7300; 0.9994 0.6654 0.9664; 0.1625 0.9228 0.9716; 0.3292 0.0047 0.2099; 0.5012 0.2393 0.2203; 0.3284 0.1889 0.4691; 0.5215 0.4046 0.4610; 0.3271 0.0010 0.7338; 0.4999 0.2235 0.7227; 0.3303 0.1694 0.9747; 0.5030 0.4108 0.9809; 0.3315 0.4744 0.2085; 0.4982 0.7709 0.2211; 0.3292 0.6834 0.4730; 0.5146 0.9159 0.4771; 0.3173 0.4845 0.7336; 0.5171 0.7604 0.7235; 0.3330 0.6647 0.9716; 0.4845 0.9146 0.9667; 0.6704 0.9988 0.2341; 0.8349 0.2324 0.2269; 0.6691 0.1644 0.4720; 0.8363 0.4179 0.4853; 0.6747 0.9995 0.7106; 0.8325 0.2503 0.7165; 0.6704 0.1822 0.9719; 0.8398 0.4164 0.9588; 0.6539 0.4918 0.2156; 0.8535 0.7591 0.2279; 0.6695 0.6664 0.4847; 0.8370 0.9166 0.4729; 0.6847 0.5099 0.7280; 0.8380 0.7534 0.7165; 0.6717 0.6715 0.9593; 0.8538 0.9074 0.9714"}}, "run_times": ["one route's r²SCAN+rVV10 relaxations and elastic bands in our DFT code, with starts and steps from PET-MAD (96 atoms): 566 s on 8 vCPUs (AMD EPYC).", "a search for paths with PET-MAD, and its r²SCAN+rVV10 saddles in our DFT code, 2 runs (96 atoms): 2,156 to 8,307 s each on 16 vCPUs (Intel Xeon).", "r²SCAN+rVV10 single points in our DFT code, with a search for lower electronic states and Bader charges (96 atoms): 501 s on 8 vCPUs (AMD EPYC).", "the phases, bands and saddle relaxed again in r²SCAN, in our DFT code, with steps from PET-MAD (96 atoms): 404 s on 8 vCPUs (AMD EPYC).", "r²SCAN single points in our DFT code, with a search for lower electronic states (96 atoms): 287 s on 8 vCPUs (Intel Xeon).", "the phases, bands and saddle relaxed again in PBEsol, in our DFT code, with steps from PET-MAD (96 atoms): 335 s on 8 vCPUs (AMD EPYC).", "PBEsol single points in our DFT code, with a search for lower electronic states (96 atoms): 179 s on 8 vCPUs (AMD EPYC).", "the phases, bands and saddle relaxed again in LDA, in our DFT code, with steps from PET-MAD (96 atoms): 316 s on 8 vCPUs (Intel Xeon).", "LDA single points in our DFT code, with a search for lower electronic states (96 atoms): 291 s on 8 vCPUs (Intel Xeon).", "HSE06 single points in our DFT code, with a search for lower electronic states (96 atoms): 1,101 s on 16 vCPUs (Intel Xeon).", "r²SCAN+rVV10 single points in our DFT code, with a search for lower electronic states and Berry phases (96 atoms): 307 s on 8 vCPUs (AMD EPYC).", "r²SCAN single points in our DFT code, with a search for lower electronic states and Berry phases (96 atoms): 452 s on 8 vCPUs (AMD EPYC).", "PBEsol single points in our DFT code, with a search for lower electronic states and Berry phases (96 atoms): 188 s on 8 vCPUs (AMD EPYC).", "LDA single points in our DFT code, with a search for lower electronic states and Berry phases (96 atoms): 253 s on 8 vCPUs (Intel Xeon)."]}